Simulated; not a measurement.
{"material": "amorphous Ca₀.₉Al₀.₁O₁.₀₅ on GaAs", "family": "amorphous insulators on silicon, germanium and other cubic channels", "design": {"channel": "GaAs", "host": "Ca", "guest": "Al", "share": 0.1, "nitrogen": 0}, "what": "one periodic stack of amorphous Ca₀.₉Al₀.₁O₁.₀₅ and GaAs(001), with two interfaces", "formula": "Al8Ca67Ga48As40O91", "method": "A stack is periodic, with two abrupt interfaces on GaAs(001), and has no native oxide, interlayer, hydrogen or fixed charge. Both of the channel's faces end in Ga. The insulator has just enough extra anions to take the electrons of the faces' cut bonds. The insulator was melted and quenched between the faces by the learned potential PET-MAD, with every mass set to 25 u, under restraints that keep the channel whole, its back bonds free of anions, the anions apart and the film unpolarised. Then r²SCAN relaxed it for up to about eight steps at one k-point, with the channel's inner planes held, and lined up the two sides by the potentials at their atoms. The insulator's edges are medians over 6 cells of the glass alone, which PET-MAD quenched and r²SCAN relaxed. They are from PBE0 with 1/ε∞ of exact exchange, in one snapshot of PET-MAD's zero-point and 300 K vibrations. The channel's edges are HSE06's at r²SCAN's lattice, with the valence edge raised as spin–orbit coupling raises r²SCAN's. The code is our DFT code, but for the channel's lattice and spin–orbit shift and the glass's ε∞, which are VASP's.", "check_against_measurements": {"summary": "This method failed its check, against internal photoemission from one group on 12 channels and photoemission from seven groups on silicon. Between channels, a change in the insulator's conduction edge over the channel's valence edge was 0.68 eV off (root mean square), where 0.5 was allowed and predicting no change gives 0.70. A change of insulator was 0.69 eV off for electrons, against 0.64, and 0.87 for holes, against 0.92. Without silica, both were about twice as far off as predicting no change. Against internal photoemission, the conduction edges of insulators other than silica lay 0.5 eV too low on silicon, on average, and 0.5 eV too high on germanium. Barriers for holes were 0.7 eV too high on average, and Al₂O₃'s and HfO₂'s on silicon 0.9 to 2.3 eV too high. Nine of the alloy channels weren't compared, SiGe among them. The channel's gap, which the barrier for electrons subtracts, is unchecked, as are the density, the permittivity and the bonds.", "properties": {}}, "caveats": ["The potential feels no long-range field, and it sets where the ions near the interface end up, and so the interface's dipole. Melting eight pairs again in r²SCAN moved their mean barriers by up to 0.7 eV, and the standard errors leave that out.", "A stack has a gap if r²SCAN gives it over 0.3 eV at its one k-point. The others are averaged in, and the mean is unsound if they are the majority.", "By our own rule, a cell is partly crystallised if its cations' strongest Bragg peak is over half a perfect crystal's. Glassy ones have 0.15 to 0.4 of it, and some lie between.", "The hybrid's gaps of these glasses can miss those of real films by about 2 eV either way. Silica's is 9.9 eV against a measured 8.9 (Afanas'ev and Stesmans, 2000)."], "this_stack": {"electron_barrier_ev": 1.626, "hole_barrier_ev": 2.439, "r2scan_gap_at_one_k_point_ev": 1.66}, "mean_of_all_stacks": {"electron_barrier_ev": 1.645, "hole_barrier_ev": 2.421, "percent_with_a_gap": 100.0}, "partly_crystallised": false, "strongest_bragg_peak_of_the_cations": 0.241, "mean_atom_of_the_channel_faces": {"bonds_to_insulator_anions": 2.062, "bonds_to_insulator_cations": 0.125, "bonds_along_the_face": 0.0, "share_with_under_four_bonds": 0.0}, "largest_force_left_ev_angstrom": 0.235, "quench_ps": 13.8, "structure_from_learned_potential": {"lattice_angstrom": [[11.336, 0.0, 0.0], [0.0, 11.336, 0.0], [0.0, 0.0, 39.027]], "sites_fractional": [["Ga", 0.0167, 0.0071, 0.3643], ["Ga", 0.224, 0.2281, 0.3611], ["Ga", 0.0352, 0.5248, 0.3648], ["Ga", 0.2388, 0.7491, 0.3635], ["Ga", 0.5375, 0.0181, 0.365], ["Ga", 0.7564, 0.2372, 0.3654], ["Ga", 0.5297, 0.5312, 0.3642], ["Ga", 0.7531, 0.7391, 0.38], ["As", 0.1305, 0.3798, 0.3264], ["As", 0.3809, 0.1228, 0.3287], ["As", 0.125, 0.8762, 0.3259], ["As", 0.3842, 0.6365, 0.3283], ["As", 0.6347, 0.3782, 0.3298], ["As", 0.8811, 0.1222, 0.3274], ["As", 0.6393, 0.8692, 0.3305], ["As", 0.8775, 0.6311, 0.3318], ["Ga", 0.0011, 0.2525, 0.2906], ["Ga", 0.2531, 0.0009, 0.2904], ["Ga", 0.9974, 0.7486, 0.2912], ["Ga", 0.2583, 0.5054, 0.2908], ["Ga", 0.503, 0.2537, 0.2916], ["Ga", 0.7498, 0.9986, 0.2914], ["Ga", 0.507, 0.7597, 0.2912], ["Ga", 0.758, 0.5055, 0.2922], ["As", 0.125, 0.125, 0.2542], ["As", 0.375, 0.375, 0.2542], ["As", 0.125, 0.625, 0.2542], ["As", 0.375, 0.875, 0.2542], ["As", 0.625, 0.125, 0.2542], ["As", 0.875, 0.375, 0.2542], ["As", 0.625, 0.625, 0.2542], ["As", 0.875, 0.875, 0.2542], ["Ga", 0.0, 0.0, 0.2179], ["Ga", 0.25, 0.25, 0.2179], ["Ga", 0.0, 0.5, 0.2179], ["Ga", 0.25, 0.75, 0.2179], ["Ga", 0.5, 0.0, 0.2179], ["Ga", 0.75, 0.25, 0.2179], ["Ga", 0.5, 0.5, 0.2179], ["Ga", 0.75, 0.75, 0.2179], ["As", 0.125, 0.375, 0.1816], ["As", 0.375, 0.125, 0.1816], ["As", 0.125, 0.875, 0.1816], ["As", 0.375, 0.625, 0.1816], ["As", 0.625, 0.375, 0.1816], ["As", 0.875, 0.125, 0.1816], ["As", 0.625, 0.875, 0.1816], ["As", 0.875, 0.625, 0.1816], ["Ga", 0.0, 0.25, 0.1452], ["Ga", 0.25, 0.0, 0.1452], ["Ga", 0.0, 0.75, 0.1452], ["Ga", 0.25, 0.5, 0.1452], ["Ga", 0.5, 0.25, 0.1452], ["Ga", 0.75, 0.0, 0.1452], ["Ga", 0.5, 0.75, 0.1452], ["Ga", 0.75, 0.5, 0.1452], ["As", 0.125, 0.125, 0.1089], ["As", 0.375, 0.375, 0.1089], ["As", 0.125, 0.625, 0.1089], ["As", 0.375, 0.875, 0.1089], ["As", 0.625, 0.125, 0.1089], ["As", 0.875, 0.375, 0.1089], ["As", 0.625, 0.625, 0.1089], ["As", 0.875, 0.875, 0.1089], ["Ga", 0.0002, 0.0013, 0.0729], ["Ga", 0.2485, 0.2523, 0.0694], ["Ga", 0.0014, 0.501, 0.0718], ["Ga", 0.2519, 0.7481, 0.0722], ["Ga", 0.5041, 0.9985, 0.0727], ["Ga", 0.7449, 0.2528, 0.072], ["Ga", 0.5006, 0.4993, 0.0737], ["Ga", 0.7505, 0.749, 0.0723], ["As", 0.1324, 0.396, 0.0331], ["As", 0.3779, 0.1116, 0.0352], ["As", 0.1208, 0.8691, 0.0361], ["As", 0.3867, 0.6269, 0.0347], ["As", 0.6179, 0.3792, 0.0346], ["As", 0.8742, 0.1292, 0.036], ["As", 0.6398, 0.8865, 0.036], ["As", 0.8634, 0.6132, 0.0354], ["Ga", 0.0095, 0.2516, 0.0031], ["Ga", 0.2172, 0.0198, 0.0006], ["Ga", 0.9821, 0.744, 0.0025], ["Ga", 0.3041, 0.4726, 0.9937], ["Ga", 0.4826, 0.2559, 0.0004], ["Ga", 0.7941, 0.9779, 0.9972], ["Ga", 0.5238, 0.7581, 0.0006], ["Ga", 0.7152, 0.5262, 0.9951], ["Ca", 0.0293, 0.2563, 0.4225], ["O", 0.618, 0.3261, 0.5771], ["O", 0.0872, 0.765, 0.4868], ["O", 0.5089, 0.4729, 0.6995], ["Ca", 0.3996, 0.2881, 0.5743], ["O", 0.6817, 0.8451, 0.4111], ["O", 0.9572, 0.3081, 0.624], ["O", 0.815, 0.524, 0.5768], ["Ca", 0.2761, 0.0261, 0.4145], ["Ca", 0.3839, 0.116, 0.8589], ["O", 0.6718, 0.1404, 0.6268], ["O", 0.4593, 0.993, 0.8197], ["Ca", 0.9428, 0.6825, 0.6934], ["Ca", 0.5264, 0.0619, 0.4635], ["Ca", 0.722, 0.9274, 0.515], ["Ca", 0.3436, 0.2655, 0.4801], ["Ca", 0.7038, 0.2887, 0.4594], ["O", 0.064, 0.6091, 0.7338], ["O", 0.734, 0.198, 0.7208], ["Ca", 0.6161, 0.0036, 0.5867], ["O", 0.9379, 0.0103, 0.768], ["Ca", 0.8729, 0.1452, 0.5052], ["O", 0.0839, 0.9495, 0.6119], ["Ca", 0.272, 0.3851, 0.8531], ["O", 0.0478, 0.6154, 0.6217], ["O", 0.7131, 0.4496, 0.954], ["Ca", 0.8352, 0.1841, 0.6614], ["O", 0.4938, 0.6227, 0.629], ["O", 0.5574, 0.22, 0.9596], ["Ca", 0.8864, 0.7069, 0.5928], ["O", 0.6525, 0.781, 0.8142], ["O", 0.7268, 0.1045, 0.5465], ["Ca", 0.1153, 0.0142, 0.665], ["Ca", 0.7546, 0.8879, 0.7757], ["O", 0.9298, 0.7749, 0.9042], ["O", 0.0173, 0.7673, 0.5502], ["Ca", 0.3975, 0.4901, 0.7428], ["O", 0.4376, 0.8377, 0.9675], ["O", 0.0689, 0.6913, 0.9665], ["O", 0.2991, 0.9935, 0.7401], ["O", 0.8239, 0.2754, 0.4077], ["Ca", 0.7544, 0.529, 0.5168], ["O", 0.2163, 0.7656, 0.9151], ["O", 0.6424, 0.6162, 0.3876], ["Ca", 0.5591, 0.8821, 0.8592], ["Al", 0.102, 0.2655, 0.5248], ["O", 0.7401, 0.0268, 0.9552], ["Ca", 0.6107, 0.5397, 0.5856], ["O", 0.184, 0.5587, 0.8619], ["O", 0.9937, 0.1277, 0.6941], ["Ca", 0.7664, 0.794, 0.9311], ["O", 0.3675, 0.683, 0.7575], ["O", 0.5072, 0.2156, 0.5202], ["Ca", 0.2492, 0.468, 0.4109], ["O", 0.9673, 0.2645, 0.9579], ["Ca", 0.4709, 0.8149, 0.7898], ["Ca", 0.7074, 0.6987, 0.4528], ["Ca", 0.1512, 0.776, 0.6363], ["O", 0.5658, 0.7691, 0.6825], ["Ca", 0.1677, 0.2089, 0.9434], ["Ca", 0.9212, 0.939, 0.7142], ["Al", 0.6568, 0.0625, 0.7135], ["Al", 0.6283, 0.2867, 0.6211], ["O", 0.7804, 0.879, 0.5891], ["Ca", 0.338, 0.636, 0.8872], ["O", 0.2481, 0.6606, 0.536], ["O", 0.5112, 0.1011, 0.6976], ["Ca", 0.5489, 0.0256, 0.9525], ["O", 0.7291, 0.0786, 0.4674], ["O", 0.468, 0.9995, 0.4075], ["Ca", 0.2534, 0.6476, 0.8065], ["O", 0.1357, 0.2391, 0.758], ["Ca", 0.634, 0.59, 0.6745], ["O", 0.4444, 0.4664, 0.399], ["O", 0.1423, 0.6335, 0.3834], ["O", 0.0106, 0.1708, 0.5502], ["Ca", 0.1268, 0.431, 0.7349], ["Al", 0.2636, 0.2907, 0.7806], ["O", 0.2663, 0.404, 0.6045], ["Ca", 0.5673, 0.5752, 0.9309], ["O", 0.6157, 0.7246, 0.897], ["O", 0.2489, 0.4463, 0.7863], ["Ca", 0.3384, 0.9097, 0.922], ["O", 0.0564, 0.2205, 0.4813], ["O", 0.2187, 0.9261, 0.5374], ["O", 0.2064, 0.0024, 0.9528], ["O", 0.4072, 0.093, 0.5838], ["O", 0.5757, 0.583, 0.5325], ["O", 0.4146, 0.7167, 0.8391], ["O", 0.867, 0.6844, 0.4125], ["O", 0.0252, 0.4441, 0.4064], ["O", 0.9365, 0.9543, 0.5103], ["Ca", 0.2812, 0.1906, 0.7091], ["O", 0.531, 0.9155, 0.5128], ["Ca", 0.1478, 0.311, 0.6426], ["Ca", 0.818, 0.4896, 0.4095], ["Al", 0.1608, 0.7853, 0.5316], ["Ca", 0.4585, 0.7243, 0.514], ["Ca", 0.4526, 0.0943, 0.7705], ["Al", 0.4641, 0.7651, 0.6472], ["O", 0.8922, 0.8604, 0.9799], ["O", 0.0738, 0.4152, 0.5344], ["O", 0.3133, 0.0652, 0.4694], ["O", 0.1172, 0.1231, 0.3815], ["O", 0.2943, 0.4597, 0.4661], ["O", 0.7576, 0.9893, 0.6869], ["Ca", 0.7786, 0.0136, 0.4162], ["Ca", 0.4499, 0.9026, 0.7079], ["O", 0.4742, 0.4826, 0.8844], ["O", 0.9682, 0.9489, 0.4058], ["O", 0.4835, 0.2982, 0.6367], ["O", 0.641, 0.1341, 0.3817], ["Ca", 0.0459, 0.8752, 0.9375], ["O", 0.3491, 0.3251, 0.98], ["Ca", 0.0419, 0.7705, 0.422], ["O", 0.6018, 0.9725, 0.7485], ["O", 0.2895, 0.2519, 0.8979], ["Ca", 0.1352, 0.0316, 0.4953], ["O", 0.5053, 0.6937, 0.4589], ["Ca", 0.5, 0.4969, 0.4561], ["Ca", 0.4744, 0.2685, 0.3959], ["O", 0.6388, 0.6657, 0.9789], ["O", 0.1406, 0.1588, 0.999], ["Ca", 0.392, 0.0414, 0.5291], ["O", 0.7618, 0.3174, 0.5169], ["O", 0.8165, 0.735, 0.5005], ["Ca", 0.8775, 0.4858, 0.6323], ["Ca", 0.9392, 0.9835, 0.5729], ["Ca", 0.4463, 0.0941, 0.6405], ["O", 0.8042, 0.6668, 0.6508], ["Ca", 0.7643, 0.2529, 0.9567], ["Al", 0.6467, 0.2383, 0.5389], ["Ca", 0.98, 0.7044, 0.7758], ["O", 0.1424, 0.8015, 0.7835], ["O", 0.3446, 0.5452, 0.9518], ["Ca", 0.4781, 0.7928, 0.4123], ["O", 0.7104, 0.3812, 0.6489], ["Ca", 0.0629, 0.6362, 0.9047], ["O", 0.7132, 0.4923, 0.4577], ["O", 0.5155, 0.2706, 0.4488], ["Ca", 0.2128, 0.7628, 0.727], ["O", 0.2508, 0.1397, 0.6504], ["O", 0.3241, 0.7914, 0.6672], ["Ca", 0.4296, 0.3442, 0.9256], ["O", 0.3864, 0.2764, 0.7525], ["O", 0.2735, 0.2677, 0.4049], ["O", 0.2929, 0.219, 0.8188], ["Ca", 0.7085, 0.8552, 0.6481], ["O", 0.8547, 0.7703, 0.7394], ["Ca", 0.5801, 0.2986, 0.6943], ["Ca", 0.1602, 0.5464, 0.4962], ["Ca", 0.8953, 0.3314, 0.569], ["Ca", 0.5869, 0.6246, 0.8479], ["Ca", 0.3805, 0.4619, 0.6519], ["Ca", 0.2622, 0.7155, 0.9699], ["Ca", 0.2074, 0.0721, 0.585], ["Al", 0.9513, 0.7995, 0.5092], ["O", 0.0662, 0.8333, 0.6872], ["Ca", 0.9321, 0.1847, 0.7448], ["O", 0.4834, 0.0089, 0.8991], ["O", 0.2366, 0.3887, 0.6914], ["O", 0.245, 0.2105, 0.532], ["O", 0.5172, 0.8946, 0.6268], ["Ca", 0.1541, 0.5308, 0.5789], ["O", 0.269, 0.8281, 0.4034], ["Ca", 0.1419, 0.999, 0.7774]]}, "structure_after_r2scan": {"lattice_angstrom": [[11.336, 0.0, 0.0], [0.0, 11.336, 0.0], [0.0, 0.0, 39.027]], "sites_fractional": [["Ga", 0.0077, 0.0015, 0.3635], ["Ga", 0.2169, 0.222, 0.3609], ["Ga", 0.0284, 0.5166, 0.3646], ["Ga", 0.2307, 0.7416, 0.3634], ["Ga", 0.5255, 0.0138, 0.3642], ["Ga", 0.7462, 0.2318, 0.3638], ["Ga", 0.5216, 0.5228, 0.365], ["Ga", 0.7456, 0.7291, 0.3795], ["As", 0.128, 0.3765, 0.326], ["As", 0.3746, 0.1202, 0.3278], ["As", 0.1205, 0.8718, 0.3256], ["As", 0.3809, 0.6337, 0.3288], ["As", 0.628, 0.3748, 0.3289], ["As", 0.8762, 0.1198, 0.3265], ["As", 0.6352, 0.8675, 0.3304], ["As", 0.8743, 0.6265, 0.3314], ["Ga", 0.999, 0.2502, 0.2906], ["Ga", 0.2494, 0.9972, 0.2904], ["Ga", 0.9942, 0.7447, 0.291], ["Ga", 0.2567, 0.5035, 0.2911], ["Ga", 0.4998, 0.2507, 0.2914], ["Ga", 0.7463, 0.9957, 0.2911], ["Ga", 0.5048, 0.757, 0.2914], ["Ga", 0.7544, 0.5026, 0.2922], ["As", 0.125, 0.125, 0.2542], ["As", 0.375, 0.375, 0.2542], ["As", 0.125, 0.625, 0.2542], ["As", 0.375, 0.875, 0.2542], ["As", 0.625, 0.125, 0.2542], ["As", 0.875, 0.375, 0.2542], ["As", 0.625, 0.625, 0.2542], ["As", 0.875, 0.875, 0.2542], ["Ga", 0.0, 0.0, 0.2179], ["Ga", 0.25, 0.25, 0.2179], ["Ga", 0.0, 0.5, 0.2179], ["Ga", 0.25, 0.75, 0.2179], ["Ga", 0.5, 0.0, 0.2179], ["Ga", 0.75, 0.25, 0.2179], ["Ga", 0.5, 0.5, 0.2179], ["Ga", 0.75, 0.75, 0.2179], ["As", 0.125, 0.375, 0.1816], ["As", 0.375, 0.125, 0.1816], ["As", 0.125, 0.875, 0.1816], ["As", 0.375, 0.625, 0.1816], ["As", 0.625, 0.375, 0.1816], ["As", 0.875, 0.125, 0.1816], ["As", 0.625, 0.875, 0.1816], ["As", 0.875, 0.625, 0.1816], ["Ga", 0.0, 0.25, 0.1452], ["Ga", 0.25, 0.0, 0.1452], ["Ga", 0.0, 0.75, 0.1452], ["Ga", 0.25, 0.5, 0.1452], ["Ga", 0.5, 0.25, 0.1452], ["Ga", 0.75, 0.0, 0.1452], ["Ga", 0.5, 0.75, 0.1452], ["Ga", 0.75, 0.5, 0.1452], ["As", 0.125, 0.125, 0.1089], ["As", 0.375, 0.375, 0.1089], ["As", 0.125, 0.625, 0.1089], ["As", 0.375, 0.875, 0.1089], ["As", 0.625, 0.125, 0.1089], ["As", 0.875, 0.375, 0.1089], ["As", 0.625, 0.625, 0.1089], ["As", 0.875, 0.875, 0.1089], ["Ga", 0.9994, 0.0015, 0.0724], ["Ga", 0.2482, 0.2524, 0.0704], ["Ga", 0.003, 0.4973, 0.071], ["Ga", 0.2514, 0.748, 0.0721], ["Ga", 0.4997, 0.002, 0.0729], ["Ga", 0.7435, 0.2542, 0.0719], ["Ga", 0.4996, 0.5007, 0.0731], ["Ga", 0.7508, 0.7484, 0.0725], ["As", 0.1289, 0.3822, 0.0315], ["As", 0.3737, 0.1173, 0.0341], ["As", 0.1237, 0.8717, 0.0364], ["As", 0.3821, 0.6255, 0.0345], ["As", 0.618, 0.3818, 0.0337], ["As", 0.8693, 0.1279, 0.0362], ["As", 0.6348, 0.887, 0.0381], ["As", 0.8672, 0.6158, 0.0354], ["Ga", 0.0051, 0.236, 0.0005], ["Ga", 0.2247, 0.0156, 0.9982], ["Ga", 0.9785, 0.755, 0.0023], ["Ga", 0.2901, 0.4765, 0.993], ["Ga", 0.4749, 0.266, 0.999], ["Ga", 0.7784, 0.9819, 0.9982], ["Ga", 0.524, 0.7565, 0.0027], ["Ga", 0.718, 0.5337, 0.9947], ["Ca", 0.0103, 0.2421, 0.4217], ["O", 0.573, 0.2971, 0.5756], ["O", 0.061, 0.758, 0.4849], ["O", 0.4598, 0.4467, 0.6993], ["Ca", 0.3539, 0.2591, 0.5742], ["O", 0.6683, 0.8312, 0.4102], ["O", 0.9073, 0.2759, 0.6223], ["O", 0.7736, 0.4982, 0.5753], ["Ca", 0.265, 0.0189, 0.4133], ["Ca", 0.3458, 0.1181, 0.8572], ["O", 0.6219, 0.1087, 0.6249], ["O", 0.4293, 0.9914, 0.8197], ["Ca", 0.8956, 0.6553, 0.6914], ["Ca", 0.5139, 0.0584, 0.4658], ["Ca", 0.6947, 0.8741, 0.5254], ["Ca", 0.3219, 0.2468, 0.4798], ["Ca", 0.6923, 0.2772, 0.4581], ["O", 0.0211, 0.5839, 0.7312], ["O", 0.684, 0.1664, 0.7186], ["Ca", 0.5559, 0.9743, 0.5825], ["O", 0.8886, 0.9865, 0.7653], ["Ca", 0.8403, 0.1118, 0.5047], ["O", 0.0307, 0.9211, 0.6096], ["Ca", 0.1723, 0.3614, 0.8493], ["O", 0.0043, 0.5847, 0.6203], ["O", 0.7028, 0.4627, 0.9533], ["Ca", 0.7826, 0.1568, 0.6595], ["O", 0.4481, 0.5909, 0.6258], ["O", 0.549, 0.2313, 0.9583], ["Ca", 0.8519, 0.6802, 0.5906], ["O", 0.6183, 0.7876, 0.8162], ["O", 0.7006, 0.0786, 0.548], ["Ca", 0.065, 0.9879, 0.6622], ["Ca", 0.7145, 0.8676, 0.7725], ["O", 0.9205, 0.8146, 0.9061], ["O", 0.9976, 0.7156, 0.5475], ["Ca", 0.3581, 0.4751, 0.7439], ["O", 0.4493, 0.812, 0.9642], ["O", 0.0601, 0.7098, 0.9644], ["O", 0.2484, 0.9664, 0.7395], ["O", 0.8111, 0.27, 0.406], ["Ca", 0.7287, 0.5055, 0.5156], ["O", 0.2154, 0.7575, 0.9107], ["O", 0.6425, 0.6005, 0.3863], ["Ca", 0.5731, 0.9252, 0.8567], ["Al", 0.0708, 0.2406, 0.5232], ["O", 0.7126, 0.0185, 0.9566], ["Ca", 0.5668, 0.5082, 0.5813], ["O", 0.1331, 0.5483, 0.8603], ["O", 0.9405, 0.0968, 0.6916], ["Ca", 0.7544, 0.8236, 0.9334], ["O", 0.3315, 0.6779, 0.754], ["O", 0.4819, 0.1748, 0.5179], ["Ca", 0.24, 0.4569, 0.4108], ["O", 0.9589, 0.2782, 0.9574], ["Ca", 0.4309, 0.8039, 0.7943], ["Ca", 0.6926, 0.6832, 0.4516], ["Ca", 0.1048, 0.7471, 0.6351], ["O", 0.5201, 0.7361, 0.679], ["Ca", 0.1692, 0.2381, 0.9438], ["Ca", 0.8708, 0.9128, 0.7112], ["Al", 0.6038, 0.0315, 0.7111], ["Al", 0.5805, 0.2559, 0.6196], ["O", 0.7346, 0.8459, 0.5841], ["Ca", 0.3024, 0.601, 0.8852], ["O", 0.2286, 0.6375, 0.5321], ["O", 0.4579, 0.076, 0.6979], ["Ca", 0.5192, 0.0382, 0.9517], ["O", 0.71, 0.0732, 0.4634], ["O", 0.459, 0.9947, 0.4072], ["Ca", 0.2104, 0.6291, 0.8049], ["O", 0.0829, 0.2176, 0.7552], ["Ca", 0.5858, 0.5566, 0.6705], ["O", 0.4365, 0.4598, 0.3999], ["O", 0.1354, 0.6251, 0.383], ["O", 0.9814, 0.1488, 0.55], ["Ca", 0.0834, 0.4051, 0.7312], ["Al", 0.2089, 0.2656, 0.7795], ["O", 0.2201, 0.3778, 0.6023], ["Ca", 0.5414, 0.6161, 0.9352], ["O", 0.5847, 0.7694, 0.8974], ["O", 0.1957, 0.4233, 0.7851], ["Ca", 0.3713, 0.8712, 0.913], ["O", 0.0243, 0.1918, 0.4802], ["O", 0.1853, 0.902, 0.536], ["O", 0.2513, 0.9711, 0.9533], ["O", 0.3611, 0.0655, 0.5829], ["O", 0.5409, 0.5467, 0.5267], ["O", 0.3733, 0.681, 0.8361], ["O", 0.8585, 0.6753, 0.4125], ["O", 0.0157, 0.4332, 0.4056], ["O", 0.9007, 0.9243, 0.5153], ["Ca", 0.2364, 0.162, 0.7069], ["O", 0.5034, 0.8863, 0.5234], ["Ca", 0.1005, 0.2812, 0.6393], ["Ca", 0.808, 0.4801, 0.4089], ["Al", 0.1365, 0.759, 0.5294], ["Ca", 0.429, 0.7013, 0.514], ["Ca", 0.4065, 0.0679, 0.7655], ["Al", 0.4168, 0.7342, 0.6441], ["O", 0.8867, 0.8732, 0.9817], ["O", 0.04, 0.3916, 0.5315], ["O", 0.2894, 0.0447, 0.4689], ["O", 0.1082, 0.1175, 0.3805], ["O", 0.2745, 0.4405, 0.4662], ["O", 0.704, 0.9576, 0.6844], ["Ca", 0.7615, 0.0022, 0.4139], ["Ca", 0.4047, 0.8421, 0.7119], ["O", 0.4834, 0.5083, 0.8906], ["O", 0.956, 0.9426, 0.4045], ["O", 0.4361, 0.2685, 0.6356], ["O", 0.6308, 0.1293, 0.3798], ["Ca", 0.0452, 0.9006, 0.9407], ["O", 0.3356, 0.3273, 0.9775], ["Ca", 0.0319, 0.7622, 0.4212], ["O", 0.5538, 0.9401, 0.7465], ["O", 0.2683, 0.2775, 0.8947], ["Ca", 0.1052, 0.0028, 0.4923], ["O", 0.4918, 0.6847, 0.4591], ["Ca", 0.4848, 0.4837, 0.4605], ["Ca", 0.4676, 0.2614, 0.3969], ["O", 0.6493, 0.6765, 0.9816], ["O", 0.1085, 0.1195, 0.9863], ["Ca", 0.3552, 0.0148, 0.5274], ["O", 0.7309, 0.2914, 0.5169], ["O", 0.7909, 0.7052, 0.5021], ["Ca", 0.8302, 0.4566, 0.6303], ["Ca", 0.8786, 0.9844, 0.5759], ["Ca", 0.3977, 0.0599, 0.64], ["O", 0.7583, 0.6375, 0.6487], ["Ca", 0.7538, 0.2741, 0.9572], ["Al", 0.6161, 0.2092, 0.5384], ["Ca", 0.9361, 0.674, 0.7737], ["O", 0.0934, 0.7773, 0.782], ["O", 0.3279, 0.5497, 0.9518], ["Ca", 0.4637, 0.7875, 0.413], ["O", 0.6629, 0.3498, 0.6478], ["Ca", 0.0412, 0.6647, 0.9038], ["O", 0.6998, 0.4788, 0.4568], ["O", 0.5002, 0.2619, 0.4504], ["Ca", 0.1606, 0.7441, 0.7256], ["O", 0.2028, 0.1102, 0.6486], ["O", 0.2779, 0.7583, 0.6649], ["Ca", 0.4278, 0.3565, 0.9225], ["O", 0.3353, 0.2514, 0.7531], ["O", 0.269, 0.2574, 0.4045], ["O", 0.2165, 0.1948, 0.8191], ["Ca", 0.6588, 0.8246, 0.6445], ["O", 0.8108, 0.7422, 0.738], ["Ca", 0.5298, 0.2707, 0.6926], ["Ca", 0.1333, 0.5213, 0.4944], ["Ca", 0.863, 0.3085, 0.5662], ["Ca", 0.5588, 0.6421, 0.8524], ["Ca", 0.3313, 0.4333, 0.6501], ["Ca", 0.2553, 0.7321, 0.9677], ["Ca", 0.1611, 0.0394, 0.5818], ["Al", 0.9256, 0.7724, 0.5099], ["O", 0.0176, 0.8076, 0.6851], ["Ca", 0.883, 0.1597, 0.7417], ["O", 0.4691, 0.0315, 0.8961], ["O", 0.1887, 0.3558, 0.6876], ["O", 0.2154, 0.1905, 0.5301], ["O", 0.4699, 0.8611, 0.6228], ["Ca", 0.1152, 0.5114, 0.5763], ["O", 0.2594, 0.8205, 0.4033], ["Ca", 0.0911, 0.9757, 0.776]]}, "definitions": "The barrier for holes is the channel's valence edge less the insulator's, and that for electrons is the insulator's conduction edge less the channel's. By our own rule, the glass's valence edge passes over one filled level for every 20 anions, which in oxides usually puts it 0.2 to 0.7 eV under the highest, and with nitrogen can put it further. Its conduction edge passes over up to as many empty levels that are spread over fewer than ten atoms.", "run_times": ["r²SCAN and HSE06 on the channel's crystal in our DFT code (8 atoms): 46 s on 16 vCPUs (Intel Xeon).", "melt, quench and vibrations of the glass with PET-MAD, 6 runs (113 atoms): 914 to 3,038 s each on 4 vCPUs (AMD EPYC, Intel Xeon).", "r²SCAN relaxation of the glass in our DFT code, 6 runs (113 atoms): 83 to 1,224 s each on 16 vCPUs (AMD EPYC, Intel Xeon).", "levels of the glass in our DFT code, once with HSE06 and twice with dielectric-dependent PBE0, 6 runs (113 atoms): 298 to 519 s each on 16 vCPUs (AMD EPYC, Intel Xeon).", "melt and quench of the insulator on the channel with PET-MAD, 10 runs (254 atoms): 912 to 3,707 s each on 16 vCPUs (AMD EPYC).", "r²SCAN relaxation of the stack in our DFT code, 10 runs (254 atoms): 466 to 1,104 s each on 16 vCPUs (AMD EPYC, Intel Xeon)."]}